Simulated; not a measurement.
{"formula": "HoZn2", "space_group": "Imma", "property": "surface energy and work function", "of": {"face": "(0 0 1)", "termination": "2 Zn, with Ho at 1.03 Å beneath it as cut"}, "method": {"name": "r²SCAN on a slab", "program": "our DFT code", "known_error": "In our r²SCAN tests, work functions were 0.2 eV too low on average and up to 0.7 (37 faces of 16 crystals), and five elements' mean surface energies within 21% of measurement; compounds' are untested."}, "notes": ["The surface stress is rough: in our test on one face of a metal, it went from 0.8 to 1.9 N/m with the mesh and the thickness.", "The cut breaks 25.9 Ho–Zn (3.07 to 3.08 Å) and 13.0 Zn–Zn (2.54 Å) bonds per nm², for the two new faces together.", "The slab is bare and stoichiometric. A learned potential (PET-OMat) chose its cut and starting positions, from which r²SCAN relaxed it. A reconstruction may have been missed, and no other thickness was tried.", "The remaining notes are on the crystal's structure and ground state.", "Ho is calculated as trivalent, with its 4f electrons held in the core, so their moment and levels are left out. Its PAW file is pslibrary's, regenerated with an added f projector that was set by agreement with VASP."], "caution": "The crystal's structure or ground state is in some doubt; see the notes after the results.", "structure": {"cell": {"a": 4.405, "b": 7.006, "c": 7.492}, "sites": [["Ho", "4e", 0, 0.25, 0.0281], ["Zn", "8h", 0, 0.0424, 0.666]], "relaxed_in": "r²SCAN", "starting_structure": "a measured one from the Crystallography Open Database", "slab": {"atoms": 24, "thickness_A": 15.0, "surface_cell": {"a": 4.4, "b": 7.01, "gamma": 90.0}}}, "values": {"surface_energy_J_per_m2": 1.52, "work_function_eV": 4.13, "tensile_surface_stress_averaged_over_directions_N_per_m": 0.2, "outer_atoms_move_out_from_slab_middle_A": {"Zn": -0.14}}, "ground_state": {"method": "r²SCAN", "program": "our DFT code", "energy_above_hull_meV_per_atom": 0, "magnetic_order_without_4f_moments": "none"}, "notes_on_the_results": {"notes": ["The remaining notes are on the crystal's structure and ground state.", "Only estimates put some other structures of this formula higher, so one may still be lower. They rest partly on a stored DFT result in VASP's r²SCAN, shifted by a fit to the scale of our DFT code's r²SCAN, and partly on structures that a learned potential relaxed, and DFT didn't."]}, "run_times": {"this_property": ["The learned potential PET-OMat, first guess at the structure, which DFT may not use (6 atoms): 8 s on 4 vCPUs (AMD EPYC).", "The learned potential PET-OMat, screening and relaxations of candidate slabs, 3 runs (at most 112 atoms): from 40 s (1 face) to 2.4 min (12 faces) on 16 vCPUs (AMD EPYC), summing to 3.8 min.", "Our DFT code, r²SCAN relaxation in a fixed cell, 4 runs (cell with vacuum): from 25 s (18 atoms, 81 k-points, 4 steps) to 42 s (24 atoms, 49 k-points, 5 steps) on 16 vCPUs (AMD EPYC), summing to 2.1 min.", "Our DFT code, r²SCAN single point, 7 runs: from 12 s (6 atoms, 13×13×13 k-mesh) to 46 s (24 atoms, 100 k-points, cell with vacuum) on 16 vCPUs (AMD EPYC), summing to 3.7 min.", "Together these used 2.6 vCPU-hours.", "These runs were for 4 cuts of its faces together."]}}